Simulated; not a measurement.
{"formula": "Hf3Pd4Bi4", "space_group": "I-42m", "property": "band gap under pressure", "method": {"name": "r²SCAN, from cells of slightly less and more volume with the shape and atoms relaxed, at 0 K", "program": "dft", "known_error": "In our tests of r²SCAN on nine mostly stiff crystals without moments, the gap's dE/d ln V was on average 1.0 eV from the measured one and its dE/dP 7 meV per GPa, though a soft crystal's error per GPa can be many times that."}, "notes": ["The slopes leave out spin–orbit coupling, which can change them.", "The remaining notes are on the crystal's structure and ground state.", "Without spin–orbit coupling, the gap in r²SCAN of a compound of Pb, Bi or Po can be far wider than the real one, as it is in PbTe and Bi₂Te₃."], "values": {"gap_slope_with_pressure_meV_per_GPa": 21.1, "gap_slope_with_log_volume_eV": -2.17, "least_direct_gap_slope_with_log_volume_eV": -2.9, "hydrostatic_bulk_modulus_GPa": 103}, "structure": {"cell": {"a": 6.47, "c": 12.633}, "sites": [["Hf", "2a", 0, 0, 0], ["Hf", "4d", 0, 0.5, 0.25], ["Pd", "8i", 0.2327, 0.2327, 0.1304], ["Bi", "4c", 0, 0.5, 0], ["Bi", "4e", 0, 0, 0.2689]], "relaxed_in": "r²SCAN", "starting_structure": "a calculated one from the Open Quantum Materials Database"}, "ground_state": {"method": "r²SCAN", "program": "dft", "energy_above_hull_meV_per_atom": 0, "band_gap_eV": 0.29, "band_gap_with_spin_orbit_eV": 0.28, "magnetic_order": "none"}, "notes_on_the_results": {"notes": ["With 1% less and more volume (steps of 0.01 in ln V), and the shape and atoms relaxed, the pressure changes by +1.05 and −1.00 GPa, which is a bulk modulus of 103 GPa. Each 1% of volume changes a by 0.33% and c by 0.34%.", "The r²SCAN gap changes by +22 meV when squeezed and by −22 meV when stretched, so dE/d ln V is −2.17 eV and dE/dP is 21.1 meV per GPa.", "The least direct gap changes by +29 meV when squeezed and by −29 meV when stretched, so its dE/d ln V is −2.90 eV and its dE/dP is 28.2 meV per GPa."]}, "run_times": {"this_property": ["r²SCAN relaxation in a fixed cell, 5 runs (11 atoms, 147 k-points): from 9 s (2 steps) to 17 s (4 steps) on 16 vCPUs (AMD EPYC), summing to 63 s.", "r²SCAN single point with band energies, 3 runs (11 atoms, 5×5×5 k-mesh, bands at 63 k-points): 49 to 51 s each on 4 vCPUs (AMD EPYC), summing to 2.5 min.", "Together these used 27 vCPU-minutes."]}}